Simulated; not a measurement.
{"formula": "SrMnSeO6", "space_group": "P312", "property": "phonon spectrum", "method": {"name": "harmonic phonons by finite displacements in r²SCAN+U", "program": "The DFT code for the forces and phonopy 4.13 for the interpolation, with our own scripts for the force constants and sums", "known_error": "In our tests of r²SCAN on magnetic insulators, mostly with a U, the highest optical frequency at Γ, without any longitudinal shift, was typically 1% from the measured one and at worst 35% (17 crystals), and the entropy, which lacks the spins' part, up to 22% too low (4)."}, "notes": ["The force constants are from frozen waves at 6 distinct wavevectors, on a superlattice that is at least 9 Å across.", "Its magnetic state has less symmetry than its space group, as has any distortion that comes with it, which can split modes, and where it makes two kinds of one named point, the softer is listed.", "The LO–TO splitting is from Born charges and ε∞ found by perturbation theory with PBEsol+U, on the crystal as relaxed in PBEsol+U, with a U of 3.9 eV on Mn, so the longitudinal modes and the highest frequency are less sure than the rest.", "The optical frequencies at Γ are without the shift of the longitudinal modes.", "On a superlattice under 10 Å across the displacements may be off by 5% or more, since it has few of the long waves on which they rest.", "The sums over the modes are given whether or not the crystal survives to each temperature, and leave out anharmonicity, thermal expansion and the spins' part.", "An instability between the calculated wavevectors could be missed, as could a weak one to a uniform strain.", "The Debye temperature is that of a Debye spectrum with the same mean frequency, and can lie far from the usual one, which rests on the sound waves.", "The dispersion's lines are in the reciprocal axes of the conventional cell, and run from Γ up to the wave that doubles the primitive cell. A point with * is interpolated, which is least sure for the lowest branches, and can make a real mode imaginary. At ζ = 0 the longitudinal modes have their shift for that direction. On a superlattice under 10 Å across, a low mode with * can be off by half or more, as one was in our test of HfVGe. The moments make some equivalent directions unlike. Each line is only one of those, and its indices don't say which.", "The remaining notes are on the crystal's structure and ground state.", "In our tests on oxides, the gap in r²SCAN with a U missed measured ones by 0.5 eV on average, and was about as often too wide as too narrow.", "r²SCAN+U can choose the wrong magnetic order, or give one to a crystal that really has none."], "values": {"has_imaginary_modes": false, "highest_frequency_cm-1": 742, "optical_frequencies_at_gamma_cm-1": [129, 129, 158, 243, 252, 252, 292, 353, 369, 370, 429, 429, 495, 495, 534, 535, 576, 576, 585, 652, 670, 707, 707, 714], "highest_longitudinal_frequency_at_gamma_cm-1": 736, "frequencies_at_zone_boundary_cm-1": {"L": [70, 99, 115, 142, 153, 183, 239, 273, 279, 296, 317, 334, 346, 427, 428, 500, 523, 533, 592, 596, 629, 632, 642, 665, 694, 707, 716], "A": [74, 74, 110, 110, 121, 203, 244, 244, 246, 287, 347, 373, 374, 427, 427, 497, 498, 536, 536, 585, 585, 593, 651, 700, 700, 716, 742], "M": [82, 86, 122, 144, 158, 168, 238, 276, 285, 303, 314, 333, 345, 423, 423, 501, 522, 527, 593, 608, 610, 628, 649, 684, 700, 705, 718]}, "dispersion_cm-1": {"(ζ, 0, 0)": {"ζ = 0": [0, 0, 0, 129, 143, 158, 243, 252, 253, 292, 353, 370, 390, 429, 435, 495, 527, 535, 571, 576, 585, 652, 670, 674, 707, 707, 714], "ζ = 1/4*": [50, 80, 117, 119, 153, 167, 221, 260, 263, 298, 332, 362, 381, 418, 427, 499, 524, 530, 583, 588, 595, 654, 658, 675, 705, 706, 715], "ζ = 1/2": [82, 86, 122, 144, 158, 168, 238, 276, 285, 303, 314, 333, 345, 423, 423, 501, 522, 527, 593, 608, 610, 628, 649, 684, 700, 705, 718]}, "(ζ, ζ, 0)": {"ζ = 0": [0, 0, 0, 129, 143, 158, 243, 252, 253, 292, 353, 370, 390, 429, 435, 495, 527, 535, 571, 576, 585, 652, 670, 674, 707, 707, 714], "ζ = 1/3*": [97, 107, 136, 152, 153, 183, 232, 245, 276, 302, 304, 359, 379, 387, 434, 496, 523, 526, 577, 607, 618, 645, 654, 667, 695, 710, 720], "ζ = 1/2": [82, 86, 122, 144, 158, 168, 238, 276, 285, 303, 314, 333, 345, 423, 423, 501, 522, 527, 593, 608, 610, 628, 649, 684, 700, 705, 718]}, "(0, 0, ζ)": {"ζ = 0": [0, 0, 0, 129, 129, 201, 245, 252, 252, 303, 353, 369, 370, 429, 429, 495, 495, 534, 535, 576, 576, 591, 652, 707, 707, 714, 736], "ζ = 1/4*": [47, 48, 81, 121, 123, 203, 246, 247, 249, 295, 350, 371, 372, 428, 429, 495, 498, 534, 537, 580, 580, 592, 652, 703, 704, 715, 739], "ζ = 1/2": [74, 74, 110, 110, 121, 203, 244, 244, 246, 287, 347, 373, 374, 427, 427, 497, 498, 536, 536, 585, 585, 593, 651, 700, 700, 716, 742]}}, "density_of_states": {"bin_width_cm-1": 40, "percent_of_modes": [0, 2, 8, 8, 3, 4, 6, 7, 5, 4, 7, 0, 4, 7, 7, 7, 7, 11, 1]}, "mean_frequency_cm-1": 412, "mean_frequency_by_element_cm-1": {"Sr": 132, "Mn": 357, "Se": 322, "O": 482}, "debye_temperature_of_the_mean_frequency_K": 790, "widest_gap_cm-1": 54, "branch_groups": [{"branches": 15, "range_cm-1": [0, 440], "kinetic_energy_percent": {"O": 49, "Sr": 20, "Se": 16, "Mn": 15}}, {"branches": 12, "range_cm-1": [494, 742], "kinetic_energy_percent": {"O": 89}}], "zero_point_energy_meV_per_atom": 76.6, "vibrational_free_energy_meV_per_atom": {"50 K": 76, "100 K": 75, "200 K": 68, "298 K": 54, "600 K": -22, "1000 K": -178}, "vibrational_entropy_J_per_K_mol_atoms": {"50 K": 1.0, "100 K": 3.9, "200 K": 10.5, "298 K": 16.7, "600 K": 31.0, "1000 K": 43.0}, "isochoric_heat_capacity_J_per_K_mol_atoms": {"50 K": 2.4, "100 K": 6.3, "200 K": 13.2, "298 K": 17.7, "600 K": 22.6, "1000 K": 24.1}, "isochoric_specific_heat_at_298_K_J_per_g_K": 0.501, "mean_on_site_force_constant_N_per_m": {"Sr": 106, "Mn": 515, "Se": 641, "O": 252}, "rms_displacement_along_one_axis_at_298_K_Å": {"Sr": 0.083, "Mn": 0.064, "Se": 0.061, "O": 0.082}, "rms_displacement_along_one_axis_at_0_K_Å": {"Sr": 0.04, "Mn": 0.035, "Se": 0.032, "O": 0.054}, "rms_displacement_by_axis_at_298_K_Å": {"Sr": {"c": 0.07, "perpendicular to c": 0.088}, "Mn": {"c": 0.075, "perpendicular to c": 0.057}, "Se": {"c": 0.07, "perpendicular to c": 0.056}, "O": {"c": 0.087, "perpendicular to c": 0.079}}}, "structure": {"cell": {"a": 4.91, "c": 5.411}, "sites": [["Sr", "1a", 0, 0, 0], ["Mn", "1d", "1/3", "2/3", 0.5], ["Se", "1f", "2/3", "1/3", 0.5], ["O", "6l", 0.3873, 0.0145, 0.6902]], "relaxed_in": "r²SCAN+U (U = 1.7 eV on Mn)", "starting_structure": "a calculated one, made by putting other elements into a structure from the Materials Project or the Crystallography Open Database and relaxing it with the learned potential PET-OMat"}, "ground_state": {"method": "r²SCAN+U", "program": "dft", "energy_above_hull_meV_per_atom": 81, "magnetic_order": "antiferromagnetic"}, "notes_on_the_results": {"notes": ["The zone's boundary is listed only where a wave doubles the cell. The softest mode there has 47% of its kinetic energy on Sr, 26% on O, 16% on Se and 11% on Mn, and moves the atoms mostly perpendicular to c. Sr moves furthest.", "The forces are those of its calculated antiferromagnetic order at 0 K."]}, "run_times": {"this_property": ["r²SCAN+U single point, 128 runs (spin-polarised): from 18 s (18 atoms, 96 k-points) to 70 s (36 atoms, 48 k-points) on 16 vCPUs (AMD EPYC), summing to 87 min.", "PBEsol+U single point (18 atoms, 40 k-points, spin-polarised): 24 s on 4 vCPUs (AMD EPYC).", "PBEsol+U single point (18 atoms, 168 k-points, spin-polarised): 15 s on 16 vCPUs (AMD EPYC).", "PBEsol+U relaxation (18 atoms, 40 k-points, spin-polarised, 6 steps): 14 s on 16 vCPUs (AMD EPYC).", "PBEsol+U single point with band energies, 3 runs (18 atoms, 168 k-points, spin-polarised): from 16 s (bands at 10 k-points) to 29 s (bands at 95 k-points) on 16 vCPUs (AMD EPYC), summing to 70 s.", "PBEsol+U DFPT permittivity and Born charges with their ground state (18 atoms, 72 k-points, further k-points of its own for the field's response, spin-polarised): 41 s on 16 vCPUs (AMD EPYC).", "phonopy, phonon spectrum and thermal properties from given force constants (9 atoms): 4 s on 4 vCPUs (AMD EPYC).", "phonopy, phonon density of states from given force constants (9 atoms): 2 s on 4 vCPUs (AMD EPYC).", "phonopy, phonon dispersion from given force constants (9 atoms): 1 s on 4 vCPUs (AMD EPYC).", "Together these used 24 vCPU-hours."]}}